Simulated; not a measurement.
{"formula": "Na2GeO3", "space_group": "Cmc2_1", "property": "dielectric response", "method": {"name": "r²SCAN perturbation theory, at 0 K", "program": "dft", "known_error": "In our tests against measurements, in r²SCAN, electronic permittivities of main-group and closed-shell compounds were typically 4% too high (65 crystals), and static ones under 20 were 4% off (85, mostly measured at room temperature)."}, "notes": ["The indices and the reflectance, at normal incidence, hold well below the gap and above the vibrations, and the polarisability is by Clausius and Mossotti's relation. A single permittivity is a mean over directions, and the single index and the reflectance follow from the mean electronic permittivity. The principal indices are listed lowest first, and the birefringence is their spread.", "Tensors have x along a and y in the plane of a and b, and a Born tensor is that of the atom at its site's listed position, with a row for each direction of the field. An element's sites are numbered in the structure's order.", "The listed frequencies are harmonic, at Γ and transverse, with each degenerate set given once. Stability away from Γ wasn't calculated.", "The static permittivity is for a cell that keeps its shape, so it leaves out any part from a piezoelectric strain.", "The remaining notes are on the crystal's structure and ground state.", "The gap in r²SCAN is typically 20 to 30% too narrow, by our tests."], "values": {"static_permittivity": 5.7, "electronic_permittivity": 2.57, "ionic_permittivity": 3.13, "refractive_index": 1.6, "principal_refractive_indices": [1.594, 1.601, 1.617], "birefringence": 0.023, "reflectance_below_the_gap": 0.054, "electronic_polarisability_Å3_per_formula_unit": 6.77, "static_permittivity_tensor": [[4.65, 0, 0], [0, 5.05, 0], [0, 0, 7.4]], "electronic_permittivity_tensor": [[2.54, 0, 0], [0, 2.56, 0], [0, 0, 2.61]], "born_charges_e": [{"site": "Na", "mean": 1.04, "tensor": [[1.06, 0.06, 0], [-0.09, 1.02, 0.01], [-0.02, 0.02, 1.03]]}, {"site": "Ge", "mean": 2.88, "tensor": [[2.58, 0, 0], [0, 2.88, -0.35], [0, 0.3, 3.18]]}, {"site": "O1", "mean": -1.79, "tensor": [[-1.04, 0, 0], [0, -1.89, 0.58], [0, 0.72, -2.43]]}, {"site": "O2", "mean": -1.58, "tensor": [[-1.84, 0.23, -0.07], [0.39, -1.52, 0.1], [-0.1, 0.02, -1.4]]}], "infrared_active_frequencies_cm-1": [150, 176, 176, 183, 200, 213, 221, 230, 246, 246, 256, 258, 277, 292, 344, 359, 381, 396, 462, 551, 705, 734, 799, 799, 803], "permittivity_that_each_adds": [0.01, 0.01, 0.53, 0.0, 0.05, 0.0, 0.22, 0.01, 0.08, 0.08, 0.15, 0.05, 0.13, 0.71, 0.32, 0.0, 0.0, 0.14, 0.16, 0.07, 0.12, 0.14, 0.0, 0.14, 0.0], "other_optical_frequencies_cm-1": [136, 177, 188, 199, 240, 311, 330, 801], "highest_polar_longitudinal_frequency_cm-1": 868}, "measured": ["Measured: refractive index 1.59 (orthorhombic, at 589 nm).", "Measured: refractive index 1.59 (orthorhombic, at 589 nm, single value)."], "structure": {"cell": {"a": 10.85, "b": 6.219, "c": 4.888}, "sites": [["Na", "8b", 0.1676, 0.161, 0], ["Ge", "4a", 0, 0.3358, 0.4626], ["O", "4a", 0, 0.3946, 0.0975], ["O", "8b", 0.1367, 0.2039, 0.5235]], "relaxed_in": "r²SCAN", "starting_structure": "a measured one from the Crystallography Open Database"}, "ground_state": {"method": "r²SCAN", "program": "dft", "energy_above_hull_meV_per_atom": 0, "magnetic_order": "none"}, "notes_on_the_results": {"notes": ["Of the 3.13 that the ions add to the mean permittivity, 0.71 comes from the vibration at 292 cm⁻¹ (kinetic energy 65% O and 31% Ge), 0.53 from that at 176 cm⁻¹ (68% Na and 22% Ge) and 0.32 from that at 344 cm⁻¹ (78% O and 16% Na). The polar vibrations' mean frequency, weighted by what each adds and taken over inverse squares, is 265 cm⁻¹.", "The lowest optical vibration's kinetic energy is 38% O, 36% Na and 26% Ge, and the highest one's 91% O."]}, "run_times": {"this_property": ["r²SCAN DFPT Γ-point phonons, permittivity and Born charges with their ground state (12 atoms, 75 k-points, further k-points of its own for the field's response): 25 s on 16 vCPUs (AMD EPYC)."]}}